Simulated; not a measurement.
{"formula": "Mg2Ir2B", "space_group": "Cmmm", "property": "orbital make-up of the electronic states", "method": {"name": "r²SCAN, with Löwdin's projections of the states", "program": "our DFT code", "known_error": "In our tests on 61 crystals, our DFT code and VASP agreed within 0.05 eV on a centre and 1 point on a share nine times in ten, but another choice of orbitals often changes a share by 10 to 60% of itself, and typically moves a centre by 0.1 eV, or by 0.3 for an early metal's d and 0.7 for a metal's p."}, "notes": ["Our DFT code projects the states on free atoms' orbitals, made orthogonal by Löwdin's method, and our own script averages over energy, so counts and shares are approximate.", "A shell's centre is the mean energy of the middle 80% of its filled states, over all its element's atoms, and its marks are the means around their 10% and 90% points. Its count includes its share of the bonds, so a formally empty shell has one too.", "Energies are from the Fermi level, and states are counted down to −12 eV, or −17 for B 2p. A shell may have gaps between its marks, so its centre is a mean and needn't be a level. Weight in a distant band can pull a mark far out, and the centre too.", "Densities of states are of both spins, and are converged to about 5%, except beside narrow peaks and in dips. Those at the Fermi level are averaged over about 0.1 eV, so beside a steep edge they take in its tail.", "These states are calculated without spin–orbit coupling, which would split Ir 5d."], "caution": "Some of these results are doubtful; see the notes after them.", "values": {"filled_shells": {"Ir 5d": {"electrons_per_atom": 8.3, "centre_eV": -3.36, "lower_mark_eV": -6.1, "upper_mark_eV": -1.4}, "B 2p": {"electrons_per_atom": 2.8, "centre_eV": -5.31, "lower_mark_eV": -7.3, "upper_mark_eV": -1.8}}, "states_at_the_fermi_level_per_eV_per_atom": 0.15, "mean_states_per_eV_per_atom_in_ranges_from_the_fermi_level": {"−1.5 to 0 eV": 0.33, "−0.3 to 0 eV": 0.16, "0 to 0.3 eV": 0.15, "0 to 1.5 eV": 0.24}, "shares_at_the_fermi_level_percent": {"Ir 5d": 45, "B 2p": 13, "the rest": 42}, "states_at_the_fermi_level_per_eV_per_atom_of_its_element": {"Ir 5d": 0.17, "B 2p": 0.097}}, "structure": {"cell": {"a": 5.777, "b": 8.335, "c": 2.971}, "sites": [["Mg", "4i", 0, 0.2871, 0], ["Ir", "4h", 0.2444, 0, 0.5], ["B", "2a", 0, 0, 0]], "relaxed_in": "r²SCAN", "starting_structure": "a calculated one from the Open Quantum Materials Database"}, "ground_state": {"method": "r²SCAN", "program": "our DFT code", "energy_above_hull_meV_per_atom": 44, "magnetic_order": "none"}, "notes_on_the_results": {"notes": ["Within 1.5 eV of the Fermi level the density of states, per eV and atom and averaged over about 0.1 eV, is highest (0.81) at the lower end of that range. Within 1.5 eV of the Fermi level it is lowest (0.15) at +0.20 eV.", "The rest of the states lies in shells that aren't named, such as most elements' outer s, or in no orbital, as between the atoms. At the Fermi level it is so large that the named shells are a poor description. Most metals' empty p shells aren't projected on, so their neighbours' counts and shares take in part of that weight.", "The remaining notes are on the crystal's structure and ground state.", "The crystal's relaxation began in space group Pbam with 10 atoms in the primitive cell, and ended within 0.03 Å of the higher symmetry of space group Cmmm.", "The crystal lies 44 meV per atom above another structure of this formula, one built by analogy with a form of Mg₂Ir₂Ge, in space group Immm."]}, "run_times": {"this_property": ["Our DFT code, r²SCAN single point with density of states (5 atoms, 768 k-points, 4,312-point k-mesh for the density of states): 11 s on 16 vCPUs (AMD EPYC)."]}}